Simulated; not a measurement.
{"formula": "C10H9NO2Se", "space_group": "P-1", "property": "effective masses", "method": {"name": "r²SCAN+rVV10 without spin–orbit coupling or phonons, as the bare bands' conductivity masses, averaged over each edge's carriers at 300 K", "program": "The DFT code and BoltzTraP2 26.3.1"}, "notes": ["A carrier's mass is the harmonic mean over directions.", "The distance to the next band is the least at one k-point, among the states within 0.1 eV of the edge.", "Coordinates of k are in the reciprocal axes of the conventional cell.", "The remaining notes are on the crystal's structure and ground state.", "In a crystal of molecules, the gap in r²SCAN+rVV10 was typically 35 to 45% narrower than by G₀W₀ in our tests."], "values": {"electron_mass_mₑ": 10, "electron_masses_by_direction_mₑ": {"at 10° from [1−10]": 6.2, "at 22° from [111]": 11, "at 17° from the normal to the ab plane": 25}, "electron_density_of_states_mass_mₑ": 10, "effective_density_of_conduction_states_at_300_K_per_cm3": 8.4e+20, "conduction_bottom_at": "near k = (0.17, 0.24, 0.57)", "distance_to_the_next_conduction_band_eV": 0.13, "hole_mass_mₑ": 4.9, "hole_masses_by_direction_mₑ": {"at 12° from a": 2.6, "at 11° from [01−1]": 5.3, "at 21° from [011]": 23}, "hole_density_of_states_mass_mₑ": 4.8, "effective_density_of_valence_states_at_300_K_per_cm3": 2.7e+20, "valence_top_at": "zone-boundary point k = (0.5, 0.5, 0)", "distance_to_the_next_valence_band_eV": 0.24}, "structure": {"cell": {"a": 6.739, "b": 7.82, "c": 9.505, "alpha": 72.33, "beta": 74.75, "gamma": 71.13}, "sites": [["C", "2i", 0.017, 0.4549, 0.316], ["C", "2i", 0.043, 0.3257, 0.9182], ["C", "2i", 0.1188, 0.4408, 0.7844], ["C", "2i", 0.1112, 0.9787, 0.2802], ["C", "2i", 0.1677, 0.6849, 0.0505], ["C", "2i", 0.1711, 0.2128, 0.0332], ["C", "2i", 0.2282, 0.4651, 0.2815], ["C", "2i", 0.3061, 0.5793, 0.1495], ["C", "2i", 0.3366, 0.9381, 0.2997], ["C", "2i", 0.3935, 0.7847, 0.4365], ["H", "2i", 0.0369, 0.6366, 0.5798], ["H", "2i", 0.2828, 0.4476, 0.7612], ["H", "2i", 0.2952, 0.8207, 0.5398], ["H", "2i", 0.3349, 0.381, 0.3592], ["H", "2i", 0.3584, 0.0689, 0.3046], ["H", "2i", 0.3738, 0.6536, 0.4314], ["H", "2i", 0.4419, 0.9073, 0.196], ["H", "2i", 0.4697, 0.5869, 0.1226], ["H", "2i", 0.4394, 0.2357, 0.5606], ["O", "2i", 0.022, 0.0958, 0.6321], ["O", "2i", 0.3567, 0.2064, 0.0283], ["N", "2i", 0.0501, 0.1115, 0.1524], ["Se", "2i", 0.2332, 0.8522, 0.8657]], "relaxed_in": "r²SCAN+rVV10", "starting_structure": "a measured one from the Crystallography Open Database"}, "ground_state": {"method": "r²SCAN+rVV10", "program": "dft", "energy_above_hull_meV_per_atom": 203, "magnetic_order": "none"}, "notes_on_the_results": {"notes": ["The remaining notes are on the crystal's structure and ground state.", "Its volume ends 8% smaller than in the measured structure from which it began. The calculation leaves out thermal and zero-point expansion."], "on_the_method": {"known_error": "We have no test on crystals of molecules or on bands as narrow as its electrons' and holes', whose masses depend strongly on the functional, and whose real carriers often hop as small polarons."}}, "run_times": {"this_property": ["r²SCAN+rVV10 single point with band energies, 6 runs (46 atoms, 24 k-points): from 8 s (bands at 1 k-point) to 30 s (bands at 320 k-points) on 16 vCPUs (AMD EPYC), summing to 2.1 min.", "BoltzTraP2, band interpolation and Boltzmann transport (46 atoms, 4 bands, 399 irreducible k-points): 4 s on 4 vCPUs (Intel Xeon).", "Together these used 34 vCPU-minutes."]}}